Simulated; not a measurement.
{"formula": "Rb2LiAmCl6", "space_group": "Fm-3m", "property": "altermagnetism and spin splitting", "method": {"name": "r²SCAN+rVV10", "program": "dft", "known_error": "Its classing of a given order agreed with a second analysis for all 137 antiferromagnets in our tests, so it is as sure as the calculated order and structure."}, "notes": ["These values belong to the calculated collinear order, which may well not be the real one, and another order would have others.", "In the calculated order, spins are opposed in half of the Am–Am pairs at 7.34 Å and in all at 10.38 Å. The real crystal's pattern can be another.", "The values leave out spin–orbit coupling.", "The remaining notes are on the crystal's structure and ground state.", "Nearly all the compounds of Am from which the hull is built are copies of like elements' compounds, so a missing competing phase is likelier than usual.", "A partly filled 5f shell has several states in r²SCAN, and a calculation can end in one that is up to 0.1 eV per atom above the lowest, with another gap and another ranking of the magnetic orders. In our tests against measurement, r²SCAN bound trivalent americium too weakly, by about 0.8 eV for each Am atom, and tetravalent by 0.4. So it can make americium divalent where it really isn't.", "The moments on americium are the spins alone, without the orbital moment. In trivalent americium, the usual kind, the orbital moment cancels the spin, so americium may really have no moment.", "r²SCAN puts the filled 5f levels of americium too high and the empty ones too low, so the real gap may be much wider than r²SCAN's, as it was by 1.5 to 2 eV in our tests of three dioxides.", "r²SCAN+rVV10 can choose the wrong magnetic order, or give one to a crystal that really has none."], "caution": "The crystal's structure or ground state is in some doubt; see the notes after the results.", "structure": {"cell": {"a": 10.375}, "sites": [["Rb", "8c", 0.25, 0.25, 0.25], ["Li", "4a", 0, 0, 0], ["Am", "4b", 0.5, 0.5, 0.5], ["Cl", "24e", 0.242, 0, 0]], "relaxed_in": "r²SCAN+rVV10", "starting_structure": "a guess, made by putting other elements into another crystal's structure, with its cell estimated from like compounds, by learned potentials and a fit to DFT's volumes"}, "values": {"is_altermagnet": false, "largest_spin_moment_within_a_sphere_μB": 5.7}, "ground_state": {"method": "r²SCAN+rVV10", "program": "dft", "energy_above_hull_meV_per_atom": 42, "magnetic_order": "antiferromagnetic", "kind_of_order_is_decided_in_this_method": false}, "notes_on_the_results": {"notes": ["It isn't an altermagnet, since a translation takes one spin's atoms to the other's, which makes the two spins' bands the same at every k-point. None of the orders that were searched is one.", "The remaining notes are on the crystal's structure and ground state.", "The magnetic order is undecided, since the lowest states are too close to rank with confidence.", "A distortion to a lower symmetry strains the crystal by up to 1.1% and shifts atoms by up to 0.03 Å, which is averaged out in the structure that is given."]}}